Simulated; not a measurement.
{"formula": "Rb3Li2UCl9", "space_group": "P-3m1", "property": "magnetic ordering temperature, exchange couplings and magnons", "method": {"name": "r²SCAN+U (U = 1 eV on uranium) fit to collinear orders' energies, with a classical Monte Carlo", "program": "The DFT code and UppASD 6.0.2", "known_error": "Our tests had too few crystals with such spins to give its error."}, "notes": ["These values belong to the calculated collinear order, which may well not be the real one, and another order would have others.", "The couplings are from the energies of collinear orders, with the relaxed crystal held. 6 runs were made, in cells of up to 30 atoms. The k-meshes have 12 to 36 points.", "The Curie–Weiss temperature is much rougher than an ordering temperature, and can have the wrong sign where couplings compete.", "With the same couplings, quantum spins S would have mean-field and Curie–Weiss temperatures (S + 1)/S times as large as these classical ones.", "With a U the couplings and magnons may still be too strong. Classical spins order too low, which can hide that in the temperature.", "The remaining notes are on the crystal's structure and ground state.", "The ground state's moments on uranium are the spins alone, without the orbital moments that spin–orbit coupling brings. The real moments on uranium, and their order, may be quite different, or they may vanish.", "In our tests on UO₂, CeO₂ and CeF₃, the gap in r²SCAN+U was about 1 to 3 eV too narrow (against the measured gaps in Chen and Kaltsoyannis, J. Phys. Chem. C 126, 11426, 2022; Lukens et al., Chemical Science, 2023; and Itoh et al., Journal of Luminescence, 2009).", "With spin–orbit coupling a gap in r²SCAN+U is usually too narrow, so it needn't be nearer the real one than the gap without.", "r²SCAN+U can choose the wrong magnetic order, or give one to a crystal that really has none."], "caution": "Some of these results are doubtful; see the notes after them.", "values": {"curie_temperature_K": null}, "structure": {"cell": {"a": 7.286, "c": 9.269}, "sites": [["Rb", "1a", 0, 0, 0], ["Rb", "2d", "1/3", "2/3", 0.2819], ["Li", "2d", "1/3", "2/3", 0.8881], ["U", "1b", 0, 0, 0.5], ["Cl", "3e", 0.5, 0, 0], ["Cl", "6i", 0.1679, 0.8321, 0.6668]], "relaxed_in": "r²SCAN+U (U = 1 eV on uranium)", "starting_structure": "a calculated one from the Alexandria database"}, "ground_state": {"method": "r²SCAN+U", "program": "dft", "energy_above_hull_meV_per_atom": 19, "magnetic_order": "ferromagnetic", "kind_of_order_is_decided_in_this_method": false}, "notes_on_the_results": {"notes": ["Because of the f moments of U, none of the figures below is given as a value.", "They are fitted to E = −Σ J e·e over pairs of unit vectors, so a positive J favours parallel spins. There are 2 couplings, out to 9.3 Å, which take in those of longer bonds. The fit misses the energies by 0.00 meV per spin, where those energies span 0.10 meV per spin. The spins are U 2.0 μB, by the orders' net moments. Spin–orbit coupling is left out, and the functional describes the f moments of U badly, so what follows may be far from the truth. One of the orders lies 0.10 meV per spin below the calculated order.", "The chief couplings in meV, each with the first atom's number of such neighbours: U–U −0.02 (6 at 7.29 Å), 0.00 (2 at 9.27 Å).", "All of one atom's couplings add up to: U −0.14 meV.", "Cooled in UppASD, the model ends in a spiral with a period of about 9.4 Å, 0.11 meV per spin below this order. In that state the U–U pairs at 7.29 Å that are parallel in this order have a mean cosine of −0.50, and the U–U pairs at 9.27 Å that are parallel in this order have a mean cosine of −1.00.", "In a classical Monte Carlo (UppASD) the cooled state orders at 0.12 K, against 0.29 K in mean field. That state isn't the collinear order that was calculated. The Curie–Weiss temperature is −0.56 K for these classical spins.", "The remaining notes are on the crystal's structure and ground state.", "The magnetic order is undecided, since the lowest states are too close to rank with confidence. The spins lie 7.3 Å or more apart and hardly couple, so they would be paramagnetic at all but the lowest temperatures.", "The gap depends on the order: in r²SCAN+U and on the same k-points, another state, with opposed spins and no net moment, has a gap that is 0.07 eV wider."]}, "run_times": {"this_property": ["r²SCAN+U single point, 6 runs (30 atoms, spin-polarised): from 25 s to 49 s (both of those: 16 k-points) on 16 vCPUs (Intel Xeon), summing to 3.7 min.", "UppASD, classical Heisenberg Monte Carlo temperature scan with the model's ground state (1 spin and 4 couplings per cell, supercells of some thousands of spins): 23 s on 16 vCPUs (AMD EPYC).", "Together these used 65 vCPU-minutes."]}}